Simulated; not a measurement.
{"formula": "CaCrF6", "space_group": "R-3", "property": "lattice thermal conductivity", "of": {"temperature_K": 600}, "method": {"name": "the phonons' Boltzmann equation with three-phonon, four-phonon and isotope scattering but none by spins, and wave-like tunnelling between branches, on forces from r²SCAN+U", "program": "The DFT code, phono3py 4.13 and FourPhonon 1.3, with our own scripts for the force constants", "known_error": "Our test against measurement left out runs that failed such a check."}, "notes": ["Those differ slightly, which adds to the error of any difference between the runs, and can by itself fail a check.", "The forces are those of the ferromagnetic state that was calculated, at 0 K. Heat that the spins carry is left out, and so is their scattering of phonons. That scattering would lower the lattice's part, above all where the spins are disordered. In our test at 300 K, MnF₂, MnO and MnTe, and NiO and Fe₂O₃ with a U, came out at 0.7 to 1.4 times their measured conductivities, but Cr₂O₃ at 3.4 times.", "Wavevectors q are in the reciprocal axes of the conventional cell.", "The remaining notes are on the crystal's structure and ground state.", "In our tests on five chlorides and bromides, the gap in r²SCAN with a U was up to 1.5 eV too narrow. We have tested no fluoride, whose gap may be several eV too narrow.", "r²SCAN+U can choose the wrong magnetic order, or give one to a crystal that really has none."], "caution": "Some of these results are doubtful; see the notes after them.", "structure": {"cell": {"a": 5.273, "c": 14.243}, "sites": [["Ca", "3a", 0, 0, 0], ["Cr", "3b", 0, 0, 0.5], ["F", "18f", -0.019, 0.2718, 0.4255]], "relaxed_in": "r²SCAN+U (U = 1 eV on Cr)", "starting_structure": "a measured one from the Crystallography Open Database"}, "values": {"conductivity_W_per_m_K": null}, "ground_state": {"method": "r²SCAN+U", "program": "dft", "energy_above_hull_meV_per_atom": 0, "magnetic_order": "ferromagnetic", "kind_of_order_is_decided_in_this_method": false}, "notes_on_the_results": {"notes": ["The conductivity isn't settled, since the fitted force constants miss the cubic forces by 25.0%, where the limit is 25%. That is a failure of the fit, which in a magnet or a metal can come of the electrons changing their state as the atoms move.", "Its phonons' widths are on average 20.4% of their frequencies, counting none as over 100%, where we trust this perturbation theory only up to 8%. Without four-phonon scattering, whose calculated rates are unsure once they are so high, the mean width would be 10.1%. The solution itself came to 1.15 W/(m K), as a mean over directions. That and the figures below may be far off, and count as no values. In our tests, crystals that were too anharmonic mostly came out at 0.4 to 0.9 times their measured conductivities, but CuI at 4 times. The force constants were fitted to the forces in 170 randomly displaced supercells, with Born charges found by perturbation theory with PBEsol+U, on the crystal as relaxed in that, with a U of 2.8 eV on Cr.", "By direction, the solution came to 1.04 W/(m K) in the plane of a and b, and 1.36 along c.", "The heat capacity is 2.75 MJ/(m³ K). In displacements as large as classical thermal motion's, the cubic forces are 28% of the harmonic ones. The strongest bonds set that figure, which says little of a loosely held atom. Over all the modes, most of which carry little heat, the phonons' widths are on average 20.4% of their frequencies, and would be 10.1% without four-phonon scattering. Four-phonon collisions make 44% of the scattering of those that carry the heat.", "Half of the heat is carried by phonons below 48 cm⁻¹, and nine tenths below 415, in a spectrum that reaches 701 and whose widest gap runs from 481 to 568. Half is carried by free paths of over 0.82 nm, in modes that hold 2.2% of the heat capacity. Half is carried by phonons that are faster than 2.5 km/s, and half by those that live longer than 0.45 ps. These medians follow whichever modes still carry the heat, so more scattering can raise them.", "By frequency, in steps of 100 cm⁻¹ from zero, the shares of the heat are 59, 15, 8, 7, 4, 1 and 6%. By branch, counted from the lowest at each wavevector, the first 6 carry 20, 25, 13, 1, 2 and 3%, and the other 18 together 35%.", "These are the 8 modes with the largest shares of the heat on this mesh of 1,089 wavevectors, each with its number of equivalent wavevectors, its frequency, speed and lifetime, and their joint share: branch 2 at q = (0, 1/11, 1/3), ×6, 26 cm⁻¹, 3.7 km/s, 4.9 ps, 5.7%; branch 2 at q = (1/11, 0, 0), ×6, 18 cm⁻¹, 3.7 km/s, 4.0 ps, 4.5%; branch 3 at q = (1/11, 0, 0), ×6, 26 cm⁻¹, 4.3 km/s, 2.6 ps, 4.1%; branch 3 at q = (0, 0, 1/3), ×2, 32 cm⁻¹, 4.0 km/s, 5.0 ps, 3.0%; branch 1 at q = (0, 1/11, 1/3), ×6, 18 cm⁻¹, 2.6 km/s, 5.1 ps, 2.9%; branch 2 at q = (1/11, 0, 1/3), ×6, 35 cm⁻¹, 4.1 km/s, 1.5 ps, 2.1%; branch 3 at q = (1/11, 0, 1/3), ×6, 41 cm⁻¹, 4.0 km/s, 1.3 ps, 1.7%; branch 1 at q = (1/11, 0, 0), ×6, 10 cm⁻¹, 2.6 km/s, 2.7 ps, 1.5%. The modes nearest Γ also stand for the longer waves that the mesh misses, so their shares, and those of the lowest frequencies, depend on the mesh. The four-phonon rates are sampled at random, so the lifetime and share of a mode that is scattered mostly that way can be far off.", "It would be 35% higher without four-phonon scattering, the same with one isotope of each element, and the same by relaxation times. Tunnelling between modes gives 66% of it, or 0.76 W/(m K), which is left out of the shares of the heat above. Our own correction for the longest sound waves, which phono3py's mesh samples poorly, gives 4% of the conductivity. In grains of 100 nm, whose walls scatter every phonon, it is 1.13 W/(m K), or 98% as much. Of the heat in those grains, tunnelling aside, half is carried below 51 cm⁻¹ and nine tenths below 423, and the lowest three branches carry 56%. With the bulk crystal's tunnelling, the conductivity within such a grain is 1.03 W/(m K) along a, 1.03 along b and 1.32 along c. Tunnelling isn't calculated again for the mean values without four-phonon scattering, with one isotope of each element and in grains, but is held at 0.76 W/(m K).", "By the fitted force constants, the lowest optical mode at Γ is 101 cm⁻¹, with 100% of its kinetic energy on F; and the lowest mode of the waves that double the cell, at q = (0, 1/2, 1), is 34 cm⁻¹, moving the atoms mostly perpendicular to c, with 52% of its kinetic energy on F, 27% on Cr and 21% on Ca. Under 40 cm⁻¹ the fit can be off by tens of cm⁻¹, and can hide a weak instability.", "At 600 K its phonons are strongly damped. Heat then also shifts their frequencies, which is left out, and can change the value by a third or more.", "A separate calculation of its harmonic spectrum, by frozen waves, found no imaginary mode at its own wavevectors.", "The remaining notes are on the crystal's structure and ground state.", "The magnetic order is undecided, since the lowest states are too close to rank with confidence.", "The gap depends on the order: in r²SCAN+U and on the same k-points, another state, with opposed spins and no net moment, has a gap that is 0.10 eV wider."]}, "run_times": {"this_property": ["Drawing of randomly displaced supercells: 1 s on 4 vCPUs (Intel Xeon).", "r²SCAN+U single point, 169 runs (spin-polarised): from 16 s (24 atoms, 24 k-points) to 2.8 min (40 atoms, 20 k-points) on 16 vCPUs (AMD EPYC), summing to 2.4 h.", "r²SCAN+U single point, 5 runs (spin-polarised): from 1.9 min (40 atoms, 12 k-points) to 12 min (40 atoms, 16 k-points) on 16 vCPUs (AMD EPYC), summing to 27 min.", "PBEsol+U single point, 5 runs (8 atoms, spin-polarised): from 6 s (98 k-points) to 12 s (7×7×7 k-mesh) on 4 vCPUs (AMD EPYC), summing to 38 s.", "PBEsol+U search for the lowest filling of the orbitals, 2 runs (8 atoms, 25 k-points, spin-polarised, light settings): 3 to 10 s each on 4 vCPUs (AMD EPYC).", "PBEsol+U relaxation (8 atoms, 98 k-points, spin-polarised, 8 steps): 13 s on 4 vCPUs (AMD EPYC).", "PBEsol+U single point with band energies, 2 runs (8 atoms, 7×7×7 k-mesh, spin-polarised): 14 s (bands at 63 k-points) and 16 s (bands at 90 k-points) on 4 vCPUs (AMD EPYC).", "PBEsol+U DFPT permittivity and Born charges with their ground state (8 atoms, 6×6×6 k-mesh, 6×6×6 k-mesh for the field's response in a reduced basis, 800-point k-mesh for the sum of the electric susceptibility, spin-polarised): 92 s on 16 vCPUs (AMD EPYC).", "phono3py and FourPhonon, phonon Boltzmann transport with three-phonon scattering and randomly sampled four-phonon processes, after a fit of force constants to given forces (8 atoms, 1,089 three-phonon q-points): 3.7 min on 16 vCPUs (AMD EPYC).", "Together these used 46 vCPU-hours."]}}